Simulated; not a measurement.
{"formula": "Ag2Al2TeSe3", "space_group": "C2", "property": "Seebeck coefficient against doping and temperature", "of": {"carriers": "electrons"}, "method": {"name": "Boltzmann equation at a constant relaxation time, on HSE06's bands with spin–orbit coupling, as our own script fitted them to its levels and r²SCAN's", "program": "The DFT code and BoltzTraP2 26.3.1"}, "notes": ["BoltzTraP2 interpolated the bands from 397 k-points that symmetry leaves distinct, and misses further points near the edges by about 1 meV.", "Each mass is that of one parabolic band with as many electrons and the same conductivity or Seebeck coefficient.", "The values without an axis are for grains of all orientations side by side. In so low a symmetry the axes are the conductivity's principal ones, which are found anew at each doping and temperature.", "While one sign of carrier conducts, the coefficient depends on how the relaxation time changes with energy, and not on its length. The second set of values has scattering in proportion to the density of states, which in doped crystals missed measurements by more, nearly always falling short, and sometimes had the wrong sign.", "The highest power factor is sought among the dopings of 10¹⁷ to 10²¹ per cm³ that give the coefficient the carriers' own sign, and leave the Fermi level within 0.5 eV of the gap.", "Doping only moves the Fermi level in the static crystal's bands, which is crude at 10²¹ per cm³. Phonon drag and polarons are left out, and whether the crystal can be so doped or so heated isn't calculated.", "The remaining notes are on the crystal's structure and ground state.", "r²SCAN+rVV10 puts Cu's and Ag's filled d levels too high, so such a compound's gap is typically 0.6 to 1.1 eV too narrow, and can close."], "caution": "Some of these results are doubtful; see the notes after them.", "structure": {"cell": {"a": 12.573, "b": 6.013, "c": 6.137, "beta": 117.71}, "sites": [["Ag", "4c", 0.133, 0, 0.873], ["Al", "4c", 0.129, 0.5251, 0.3892], ["Te", "2a", 0, 0.2886, 0], ["Se", "2b", 0, 0.7369, 0.5], ["Se", "4c", 0.2495, 0.2697, 0.7107]], "relaxed_in": "r²SCAN+rVV10", "starting_structure": "a calculated one from the Open Quantum Materials Database"}, "values": {"net_doping_per_cm3": [1e+18, 1e+19, 1e+20, 1e+21], "seebeck_coefficient_microvolt_per_K": {"300 K": [-265, -101, -26, null], "600 K": [-355, -171, -53, null], "900 K": [-411, -221, -78, null]}, "seebeck_coefficient_with_scattering_by_density_of_states_microvolt_per_K": {"300 K": [-216, -66, -9, null], "600 K": [-302, -123, -19, null], "900 K": [-353, -165, -32, null]}, "seebeck_coefficient_by_axis_microvolt_per_K": {"best conducting": {"300 K": [-265, -101, -26, null], "600 K": [-354, -171, -53, null], "900 K": [-410, -220, -78, null]}, "second": {"300 K": [-266, -101, -27, null], "600 K": [-355, -172, -53, null], "900 K": [-411, -221, -79, null]}, "third": {"300 K": [-266, -102, -26, null], "600 K": [-356, -172, -53, null], "900 K": [-411, -221, -78, null]}}, "conductivity_over_relaxation_time_1e18_per_ohm_m_s": {"300 K": [0.16, 1.5, 12, null], "600 K": [0.15, 1.5, 12, null], "900 K": [0.14, 1.4, 11, null]}, "conductivity_over_relaxation_time_by_axis_1e18_per_ohm_m_s": {"best conducting": {"300 K": [0.17, 1.6, 12, null], "600 K": [0.16, 1.5, 12, null], "900 K": [0.15, 1.4, 12, null]}, "second": {"300 K": [0.16, 1.5, 12, null], "600 K": [0.15, 1.4, 11, null], "900 K": [0.14, 1.4, 11, null]}, "third": {"300 K": [0.16, 1.5, 12, null], "600 K": [0.15, 1.4, 11, null], "900 K": [0.14, 1.4, 11, null]}}, "fermi_level_above_the_conduction_band_bottom_eV": {"300 K": [-0.01, 0.09, 0.39, null], "600 K": [-0.08, 0.07, 0.38, null], "900 K": [-0.18, 0.02, 0.37, null]}, "conductivity_mass_in_electron_masses": {"300 K": [0.17, 0.18, 0.24, null], "600 K": [0.18, 0.19, 0.24, null], "900 K": [0.2, 0.2, 0.25, null]}, "seebeck_mass_in_electron_masses": {"300 K": [0.17, 0.17, 0.19, null], "600 K": [0.17, 0.17, 0.19, null], "900 K": [0.17, 0.18, 0.2, null]}, "highest_power_factor_over_relaxation_time_1e10_W_per_m_K2_s": {"300 K": 1.6, "600 K": 4.5, "900 K": 7.9}, "doping_at_that_power_factor_per_cm3": {"300 K": 6e+18, "600 K": 2e+19, "900 K": 3e+19}, "seebeck_coefficient_at_that_power_factor_microvolt_per_K": {"300 K": -136, "600 K": -135, "900 K": -136}, "gap_of_these_bands_eV": 2.12}, "ground_state": {"method": "r²SCAN+rVV10", "program": "dft", "energy_above_hull_meV_per_atom": 29, "magnetic_order": "none"}, "notes_on_the_results": {"notes": ["The bands are r²SCAN's, corrected by a fit to HSE06's own levels at 45 k-points. Near the edges the fit misses a point that is left out of it by about 3 meV, on average.", "The bands have a gap of 2.12 eV, against a gap of 1.66 eV in r²SCAN with spin–orbit coupling.", "Within 0.3 eV of their bottom, the conduction bands have minima at Γ (one valley).", "A null Seebeck coefficient at one doping is where the Fermi level would lie over 0.5 eV beyond the gap, which wasn't calculated."], "on_the_method": {"known_error": "In our only tests with gaps over 1 eV in r²SCAN, on three oxides and TiCoSb, whose gaps reach 2.2 eV, it fell short of all 14 measured coefficients, typically by a third."}}, "run_times": {"this_property": ["r²SCAN single point, 2 runs (8 atoms): 8 s (50 k-points) and 30 s (200 k-points) on 4 vCPUs.", "r²SCAN single point with band energies, 2 runs (8 atoms, 50 k-points): 9 s (bands at 5 k-points) and 18 s (bands at 106 k-points) on 4 vCPUs (AMD EPYC).", "r²SCAN+SOC single point with band energies, 8 runs (8 atoms, 50 k-points): from 9 s (bands at 5 k-points) to 99 s (bands at 80 k-points) on 16 vCPUs (AMD EPYC), summing to 4.7 min.", "Gaussian-process model of a hybrid's correction to the bands, 3 runs: 2 s each on 4 vCPUs (AMD EPYC), summing to 6 s.", "HSE06+SOC single point with band energies, 2 runs (8 atoms, 16 k-points, light settings): 3.1 min (bands at 21 k-points) and 3.3 min (bands at 17 k-points) on 16 vCPUs (AMD EPYC).", "BoltzTraP2, band interpolation and Boltzmann transport (8 atoms, 12 bands, 397 irreducible k-points): 21 s on 4 vCPUs (AMD EPYC).", "BoltzTraP2, band interpolation and search for valleys (8 atoms, 12 bands, 397 irreducible k-points): 16 s on 4 vCPUs (AMD EPYC).", "Together these used 3.1 vCPU-hours."]}}